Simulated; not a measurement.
{"formula": "Na2LiIBr6", "space_group": "P1", "property": "electric field gradients and quadrupole couplings", "method": {"name": "r²SCAN+rVV10", "program": "dft", "known_error": "In our tests on 74 crystals, 83 quadrupole couplings of various elements lay typically 10% from the measured ones, and within 25% four times in five, though small ones can be far off."}, "notes": ["The gradients are for atoms at rest. Vzz is the tensor's principal value of largest size. A coupling is the size of eQVzz/h, for the isotope's tabulated quadrupole moment Q (Stone, IAEA, INDC(NDS)-0833, 2021). A site's number counts its element's sites in the structure's order.", "Spin–orbit coupling is left out, which can move the gradients at and beside I. In our tests it moved some heavy elements' by next to nothing, and Bi's in Bi₂Se₃ by over half.", "The remaining notes are on the crystal's structure and ground state.", "The gap of a halide in r²SCAN+rVV10 is typically 25 to 35% too narrow, by our tests."], "caution": "Some of these results are doubtful; see the notes after them.", "structure": {"cell": {"a": 6.892, "b": 7.475, "c": 7.525, "alpha": 63.88, "beta": 87.36, "gamma": 65.18}, "sites": [["Na", "1a", 0, 0, 0], ["Na", "1a", 0.5022, 0.9261, 0.5502], ["Li", "1a", 0.1757, 0.5695, 0.6047], ["I", "1a", 0.7027, 0.5561, 0.114], ["Br", "1a", 0.1454, 0.9476, 0.3733], ["Br", "1a", 0.2726, 0.1661, 0.7657], ["Br", "1a", 0.5019, 0.3724, 0.3929], ["Br", "1a", 0.5981, 0.4219, 0.8679], ["Br", "1a", 0.809, 0.73, 0.319], ["Br", "1a", 0.9158, 0.7557, 0.8158]], "relaxed_in": "r²SCAN+rVV10", "starting_structure": "a calculated one from the Alexandria database"}, "values": {"sites": {"Na1": {"Vzz_1e21_V_per_m2": 0.76, "asymmetry": 0.23, "isotope": "23Na", "quadrupole_coupling_size_MHz": 1.9, "highest_NQR_line_MHz": 0.96}, "Na2": {"Vzz_1e21_V_per_m2": 0.95, "asymmetry": 0.58, "isotope": "23Na", "quadrupole_coupling_size_MHz": 2.4, "highest_NQR_line_MHz": 1.26}, "Li": {"Vzz_1e21_V_per_m2": -0.21, "asymmetry": 0.3, "isotope": "7Li", "quadrupole_coupling_size_MHz": 0.203, "highest_NQR_line_MHz": 0.103}, "I": {"Vzz_1e21_V_per_m2": -156, "asymmetry": 0.11, "isotope": "127I", "quadrupole_coupling_size_MHz": 2597, "highest_NQR_line_MHz": 777}, "Br1": {"Vzz_1e21_V_per_m2": -6.89, "asymmetry": 0.23, "Vzz_axis": "at 70° to its shortest bond (to Li)", "isotope": "79Br", "quadrupole_coupling_size_MHz": 51.4, "highest_NQR_line_MHz": 25.9}, "Br2": {"Vzz_1e21_V_per_m2": -10.9, "asymmetry": 0.89, "Vzz_axis": "at 81° to its shortest bond (to Li)", "isotope": "79Br", "quadrupole_coupling_size_MHz": 81.1, "highest_NQR_line_MHz": 45.6}, "Br3": {"Vzz_1e21_V_per_m2": 62.7, "asymmetry": 0.13, "Vzz_axis": "towards a neighbouring I", "isotope": "79Br", "quadrupole_coupling_size_MHz": 468, "highest_NQR_line_MHz": 235}, "Br4": {"Vzz_1e21_V_per_m2": 49.1, "asymmetry": 0.14, "Vzz_axis": "towards a neighbouring I", "isotope": "79Br", "quadrupole_coupling_size_MHz": 367, "highest_NQR_line_MHz": 184}, "Br5": {"Vzz_1e21_V_per_m2": 49.7, "asymmetry": 0.11, "Vzz_axis": "towards a neighbouring I", "isotope": "79Br", "quadrupole_coupling_size_MHz": 371, "highest_NQR_line_MHz": 186}, "Br6": {"Vzz_1e21_V_per_m2": 34.8, "asymmetry": 0.24, "Vzz_axis": "towards a neighbouring I", "isotope": "79Br", "quadrupole_coupling_size_MHz": 260, "highest_NQR_line_MHz": 131}}}, "ground_state": {"method": "r²SCAN+rVV10", "program": "dft", "energy_above_hull_meV_per_atom": 80, "magnetic_order": "none"}, "notes_on_the_results": {"notes": ["By Löwdin's projections, Br3's p orbital along the axis of Vzz holds 1.39 electrons, and the two across it 1.95 each on average; Br4's p orbital along the axis of Vzz holds 1.49 electrons, and the two across it 1.95 each on average; Br5's p orbital along the axis of Vzz holds 1.49 electrons, and the two across it 1.95 each on average. These counts move charge from anions to cations, so they compare only between sites with like neighbours, and to about 0.03 electron. In our tests such counts followed large changes of a gradient, but not always those of about 10%.", "Where the asymmetry is near 1, Vzz's sign and axis say little."]}, "run_times": {"this_property": ["r²SCAN+rVV10 single point with electric field gradients (10 atoms, 150 k-points): 9 s on 16 vCPUs (AMD EPYC).", "r²SCAN+rVV10 single point (10 atoms, 150 k-points): 12 s on 16 vCPUs (AMD EPYC).", "Together these used 5.6 vCPU-minutes."]}}